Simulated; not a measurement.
{"formula": "Cm4O3Br4", "space_group": "Pmm2", "property": "band gap", "method": {"name": "HSE06, without phonons or spin–orbit coupling, but for the values that name the coupling", "program": "dft", "known_error": "We have no test on such magnets, and in our tests on four magnetic dioxides of actinides HSE06 missed the measured gap by 0.3 eV on average."}, "notes": ["The least direct gap is taken within one spin.", "That is with the moments along c, and is only an estimate, since a magnet's band edges may be other states in the two methods.", "Coordinates of k are in the reciprocal axes of the conventional cell.", "The remaining notes are on the crystal's structure and ground state.", "Nearly all the compounds of Cm from which the hull is built are copies of like elements' compounds, so a missing competing phase is likelier than usual.", "r²SCAN+rVV10 can choose the wrong magnetic order, or give one to a crystal that really has none."], "structure": {"cell": {"a": 3.888, "b": 7.791, "c": 8.07}, "sites": [["Cm", "1a", 0, 0, 0], ["Cm", "1b", 0, 0.5, 0.0092], ["Cm", "2h", 0.5, 0.2523, 0.6988], ["O", "1c", 0.5, 0, 0.8502], ["O", "2g", 0, 0.2591, 0.8517], ["Br", "1a", 0, 0, 0.508], ["Br", "1b", 0, 0.5, 0.507], ["Br", "2h", 0.5, 0.2468, 0.1967]], "relaxed_in": "r²SCAN+rVV10", "starting_structure": "a guess, made by putting other elements into another crystal's structure, with its cell estimated from like compounds, by learned potentials and a fit to DFT's volumes"}, "values": {"band_gap_eV": 1.18, "gap_type": "indirect", "valence_top_at": "zone-boundary point k = (0.5, 0, 0.5)", "conduction_bottom_at": "Γ", "least_direct_gap_eV": 1.68, "least_direct_gap_at": "zone-boundary point k = (0.5, 0.5, 0)", "band_gap_with_spin_orbit_eV": 1.19}, "ground_state": {"method": "r²SCAN+rVV10", "program": "dft", "energy_above_hull_meV_per_atom": 13, "band_gap_eV": 0.71, "band_gap_with_spin_orbit_eV": 0.72, "magnetic_order": "ferrimagnetic"}, "notes_on_the_results": {"notes": ["Both edges belong to the spin of the positive moments.", "The gap with spin–orbit coupling is HSE06's, plus the 0.01 eV that the coupling adds to the gap in r²SCAN+rVV10 on this structure.", "The remaining notes are on the crystal's structure and ground state.", "Its opposed Cm moments are equal, as in an antiferromagnet, and it counts as ferrimagnetic only because no symmetry relates their sites."]}, "run_times": {"this_property": ["HSE06 single point with band energies (11 atoms, 32 k-points, bands at 2 k-points, spin-polarised): 2.7 min on 16 vCPUs (Intel Xeon).", "PBEsol+U single point (11 atoms, 12 k-points, spin-polarised): 22 s on 4 vCPUs (Intel Xeon).", "HSE06 single point (11 atoms, 32 k-points, spin-polarised): 2.5 min on 16 vCPUs (Intel Xeon).", "Together these used 85 vCPU-minutes."]}}